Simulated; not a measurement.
{"formula": "La2PdS3", "space_group": "C2/c", "property": "effective masses", "method": {"name": "r²SCAN+rVV10 without spin–orbit coupling or phonons, as the bare bands' conductivity masses, averaged over each edge's carriers at 300 K", "program": "The DFT code and BoltzTraP2 26.3.1", "known_error": "In our tests against HSE06 with spin–orbit coupling, r²SCAN's mean masses were 8% off for the electrons of 12 semiconductors and 13% off for the holes of nine, which were mostly too light."}, "notes": ["A carrier's mass is the harmonic mean over directions.", "The distance to the next band is the least at one k-point, among the states within 0.1 eV of the edge.", "Coordinates of k are in the reciprocal axes of the conventional cell.", "The remaining notes are on the crystal's structure and ground state.", "The gap in r²SCAN+rVV10 is typically 20 to 30% too narrow, by our tests."], "values": {"electron_mass_mₑ": 0.34, "electron_masses_by_direction_mₑ": {"at 11° from c": 0.19, "at 11° from the normal to the bc plane": 0.43, "along b": 0.76}, "electron_density_of_states_mass_mₑ": 0.38, "effective_density_of_conduction_states_at_300_K_per_cm3": 6e+18, "conduction_bottom_at": "Γ", "distance_to_the_next_conduction_band_eV": 0.59, "hole_mass_mₑ": 0.83, "hole_masses_by_direction_mₑ": {"at 4° from c": 0.34, "along b": 2.3, "at 4° from the normal to the bc plane": 5.2}, "hole_density_of_states_mass_mₑ": 2.4, "effective_density_of_valence_states_at_300_K_per_cm3": 9.2e+19, "valence_top_at": "near k = (0, 0.33, 0)", "distance_to_the_next_valence_band_eV": 0.4}, "structure": {"cell": {"a": 12.976, "b": 7.177, "c": 7.251, "beta": 116.77}, "sites": [["La", "8f", 0.1434, 0.1957, 0.1595], ["Pd", "4e", 0, 0.507, 0.25], ["S", "4e", 0, 0.9447, 0.25], ["S", "8f", 0.1988, 0.4939, 0.4598]], "relaxed_in": "r²SCAN+rVV10", "starting_structure": "a calculated one from the Alexandria database"}, "ground_state": {"method": "r²SCAN+rVV10", "program": "dft", "energy_above_hull_meV_per_atom": 92, "magnetic_order": "none"}, "run_times": {"this_property": ["r²SCAN+rVV10 single point with band energies, 6 runs (12 atoms, 30 k-points): from 12 s (bands at 55 k-points) to 26 s (bands at 320 k-points) on 16 vCPUs (AMD EPYC), summing to 2.0 min.", "r²SCAN+rVV10 single point with band energies (12 atoms, 30 k-points, bands at 1 k-point): 15 s on 4 vCPUs (AMD EPYC).", "BoltzTraP2, band interpolation and Boltzmann transport (12 atoms, 3 bands, 663 irreducible k-points): 28 s on 4 vCPUs (AMD EPYC).", "Together these used 36 vCPU-minutes."]}}